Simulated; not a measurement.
{"formula": "Cu9ZnAl2", "space_group": "P4/mmm", "property": "orbital make-up of the electronic states", "method": {"name": "r²SCAN, with Löwdin's projections of the states", "program": "our DFT code", "known_error": "In our tests on 61 crystals, our DFT code and VASP agreed within 0.05 eV on a centre and 1 point on a share nine times in ten, but another choice of orbitals often changes a share by 10 to 60% of itself, and typically moves a centre by 0.1 eV, or by 0.3 for an early metal's d and 0.7 for a metal's p."}, "notes": ["Our DFT code projects the states on free atoms' orbitals, made orthogonal by Löwdin's method, and our own script averages over energy, so counts and shares are approximate.", "A shell's centre is the mean energy of the middle 80% of its filled states, over all its element's atoms, and its marks are the means around their 10% and 90% points. Its count includes its share of the bonds, so a formally empty shell has one too.", "In our tests against measurement (in arXiv:1505.05245 and arXiv:2007.11150), r²SCAN put the d states of Zn and Cd 1.6 to 3.2 eV too high.", "Energies are from the Fermi level, and states are counted down to −12 eV, or −17 for Zn 3d and Al 3p. A shell may have gaps between its marks, so its centre is a mean and needn't be a level. Weight in a distant band can pull a mark far out, and the centre too.", "Densities of states are of both spins, and are converged to about 5%, except beside narrow peaks and in dips. Those at the Fermi level are averaged over about 0.1 eV, so beside a steep edge they take in its tail."], "caution": "Some of these results are doubtful; see the notes after them.", "values": {"filled_shells": {"Cu 3d": {"electrons_per_atom": 9.8, "centre_eV": -3.45, "lower_mark_eV": -4.8, "upper_mark_eV": -2.3}, "Zn 3d": {"electrons_per_atom": 10.0, "centre_eV": -7.72, "lower_mark_eV": -7.9, "upper_mark_eV": -7.0}, "Al 3p": {"electrons_per_atom": 2.8, "centre_eV": -4.17, "lower_mark_eV": -7.8, "upper_mark_eV": -0.6}}, "states_at_the_fermi_level_per_eV_per_atom": 0.31, "mean_states_per_eV_per_atom_in_ranges_from_the_fermi_level": {"−1.5 to 0 eV": 0.31, "−0.3 to 0 eV": 0.27, "0 to 0.3 eV": 0.29, "0 to 1.5 eV": 0.24}, "shares_at_the_fermi_level_percent": {"Al 3p": 29, "Cu 3d": 23, "the rest": 47}, "states_at_the_fermi_level_per_eV_per_atom_of_its_element": {"Cu 3d": 0.096, "Zn 3d": 0.008, "Al 3p": 0.55}}, "structure": {"cell": {"a": 3.631, "c": 10.941}, "sites": [["Cu", "1a", 0, 0, 0], ["Cu", "2e", 0, 0.5, 0.5], ["Cu", "2g", 0, 0, 0.3325], ["Cu", "4i", 0, 0.5, 0.1662], ["Zn", "1c", 0.5, 0.5, 0], ["Al", "2h", 0.5, 0.5, 0.3324]], "relaxed_in": "r²SCAN", "starting_structure": "a calculated one from the Alexandria database"}, "ground_state": {"method": "r²SCAN", "program": "our DFT code", "energy_above_hull_meV_per_atom": 7, "magnetic_order": "none"}, "notes_on_the_results": {"notes": ["Within 1.5 eV of the Fermi level the density of states, per eV and atom and averaged over about 0.1 eV, is highest (0.39) at −0.90 eV. Within 1.5 eV of the Fermi level it is lowest (0.19) at the upper end of that range.", "The rest of the states lies in shells that aren't named, such as most elements' outer s, or in no orbital, as between the atoms. At the Fermi level it is so large that the named shells are a poor description. Most metals' empty p shells aren't projected on, so their neighbours' counts and shares take in part of that weight."]}, "run_times": {"this_property": ["Our DFT code, r²SCAN single point with density of states (12 atoms, 400 k-points, 1,944-point k-mesh for the density of states): 26 s on 16 vCPUs (AMD EPYC)."]}}